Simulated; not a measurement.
{"formula": "Tl5AsS4Cl2", "space_group": "Amm2", "property": "spin–orbit splittings at the band edges", "method": {"name": "r²SCAN with spin–orbit coupling", "program": "dft", "known_error": "In our tests on 11 semiconductors with no atom heavier than tellurium, r²SCAN's split-off energies were typically 5% under the measured ones (in Carrier and Wei, arXiv:cond-mat/0403409), while its gaps are usually too narrow, and its spin splittings have had only one test against measurement (Sakano et al., arXiv:1205.3005)."}, "notes": ["The bands, and so the gap, were made self-consistent with spin–orbit coupling, with no atom moved.", "Coordinates of k are in the reciprocal axes of the conventional cell.", "The remaining notes are on the crystal's structure and ground state.", "Without spin–orbit coupling, the gap in r²SCAN+rVV10 of a halide of Tl or Pb is typically about 10% too narrow."], "caution": "The crystal's structure or ground state is in some doubt; see the notes after the results.", "values": {"r²SCAN_gap_without_the_coupling_eV": 1.51, "r²SCAN_gap_with_the_coupling_eV": 1.42, "valence_top_at": "zone-boundary point k = (0, 1, 0)", "conduction_bottom_at": "near k = (0.5, 0, 0.54)", "valence_spin_splitting_meV": 0, "valence_spin_splitting_coefficient_α_eV_Å": "under 0.05", "conduction_spin_splitting_meV": 0}, "structure": {"cell": {"a": 9.625, "b": 9.601, "c": 7.545}, "sites": [["Tl", "2a", 0, 0, 0], ["Tl", "8f", 0.256, 0.184, 0.4121], ["As", "2b", 0.5, 0, 0.8588], ["S", "4c", 0.3125, 0, 0.0223], ["S", "4e", 0.5, 0.1874, 0.6984], ["Cl", "4d", 0, 0.197, 0.6921]], "relaxed_in": "r²SCAN+rVV10", "starting_structure": "a calculated one from the Alexandria database"}, "ground_state": {"method": "r²SCAN+rVV10", "program": "dft", "energy_above_hull_meV_per_atom": 42, "magnetic_order": "none"}, "notes_on_the_results": {"notes": ["Without the coupling, neither edge is a threefold level that lies clear of the other bands, so no split-off energy is given.", "Spins at the valence edge: the band's two branches lie within 1 meV of each other. Near the zone-boundary point k = (0, 1, 0) they have no splitting that is linear in k, or one with a coefficient under 0.05 eV Å. The fit gives about 0.045, which is too small to be resolved here.", "Spins at the conduction edge: the band's two branches lie within 1 meV of each other. The edge is a valley away from the k-points at which time reversal makes them meet, so it has no linear coefficient. Of such points the band comes nearest to the edge at the zone-boundary point k = (0.5, 1, 0), 101 meV higher, near which its branches part by 2αk, with α of 0.11 eV Å along [0 1 0] and next to nothing across it.", "The remaining notes are on the crystal's structure and ground state.", "The crystal's relaxation moved far from the starting structure."]}, "run_times": {"this_property": ["r²SCAN single point, 2 runs (12 atoms): 13 s (32 k-points) and 31 s (108 k-points) on 4 vCPUs (Intel Xeon).", "r²SCAN single point with band energies (12 atoms, 32 k-points, bands at 55 k-points): 22 s on 16 vCPUs (Intel Xeon).", "r²SCAN single point with band energies, 3 runs (12 atoms, 32 k-points): from 17 s (bands at 7 k-points) to 33 s (bands at 35 k-points) on 4 vCPUs (Intel Xeon), summing to 73 s.", "r²SCAN+SOC single point with band energies (12 atoms, 32 k-points, with a search for the band edges over many further k-points): 81 s on 16 vCPUs (Intel Xeon).", "Together these used 35 vCPU-minutes."]}}